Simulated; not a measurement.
{"formula": "BaNdAgS3", "space_group": "Cmcm", "property": "band gap", "method": {"name": "HSE06, without phonons or spin–orbit coupling", "program": "our DFT code", "known_error": "In our tests on 80 compounds of Cu or Ag, HSE06 missed the measured gap by 0.35 eV on average, and was usually too narrow."}, "notes": ["Real 4f levels can lie within the gap, and absorb light below it.", "Coordinates of k are in the reciprocal axes of the conventional cell.", "The remaining notes are on the crystal's structure and ground state.", "Nd is calculated as trivalent, with its 4f electrons held in the core, so their moment and levels are left out. Its PAW file is pslibrary's, regenerated with an added f projector that was set by agreement with VASP."], "caution": "The crystal's structure or ground state is in some doubt; see the notes after the results.", "values": {"band_gap_eV": 2.43, "gap_type": "indirect", "valence_top_at": "Γ", "conduction_bottom_at": "zone-boundary point k = (0, 1, 0)", "least_direct_gap_eV": 2.71, "least_direct_gap_at": "zone-boundary point k = (0, 1, 0)"}, "structure": {"cell": {"a": 4.183, "b": 13.701, "c": 10.534}, "sites": [["Ag", "4c", 0, 0.4708, 0.25], ["Ba", "4c", 0, 0.747, 0.25], ["Nd", "4a", 0, 0, 0], ["S", "4c", 0, 0.0792, 0.25], ["S", "8f", 0, 0.3623, 0.0572]], "relaxed_in": "r²SCAN+rVV10", "starting_structure": "a calculated one from the Open Quantum Materials Database"}, "ground_state": {"method": "r²SCAN+rVV10", "program": "our DFT code", "energy_above_hull_meV_per_atom": 0, "band_gap_eV": 1.86, "magnetic_order_without_4f_moments": "none"}, "notes_on_the_results": {"notes": ["The remaining notes are on the crystal's structure and ground state.", "Learned potentials relaxed some other structures of this formula and put them higher, and DFT didn't calculate them, so one may still be lower."]}, "run_times": {"this_property": ["Our DFT code, HSE06 single point with band energies (12 atoms, 48 k-points, bands at 1 k-point): 2.9 min on 16 vCPUs (Intel Xeon)."]}}